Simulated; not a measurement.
{"formula": "YNi2Ga3", "space_group": "Cmcm", "property": "electric field gradients and quadrupole couplings", "method": {"name": "r²SCAN", "program": "our DFT code", "known_error": "In our tests on 74 crystals, 83 quadrupole couplings of various elements lay typically 10% from the measured ones, and within 25% four times in five, though small ones can be far off."}, "notes": ["The gradients are for atoms at rest. Vzz is the tensor's principal value of largest size. A coupling is the size of eQVzz/h, for the isotope's tabulated quadrupole moment Q (Stone, IAEA, INDC(NDS)-0833, 2021). A site's number counts its element's sites in the structure's order.", "The gradient at Ni is less sure than the known error says. In our repeats of gradients over 0.3 × 10²¹ V/m² that passed our other checks, our DFT code's and VASP's sizes differed by over a quarter at 17 of 48 sites of Ni and 12 of 44 of Ir, against 4% of all others."], "caution": "Some of these results are doubtful; see the notes after them.", "structure": {"cell": {"a": 9.511, "b": 7.779, "c": 5.099}, "sites": [["Y", "4c", 0, 0.1602, 0.25], ["Ni", "8e", 0.2868, 0, 0], ["Ga", "4c", 0, 0.5499, 0.25], ["Ga", "8g", 0.1836, 0.7805, 0.25]], "relaxed_in": "r²SCAN", "starting_structure": "a calculated one from the Alexandria database"}, "values": {"sites": {"Y": {"Vzz_1e21_V_per_m2": -4.52, "asymmetry": 0.12}, "Ni": {"Vzz_1e21_V_per_m2": -1.43, "asymmetry": 0.23, "isotope": "61Ni", "quadrupole_coupling_size_MHz": 5.59, "highest_NQR_line_MHz": 2.82}, "Ga1": {"Vzz_1e21_V_per_m2": -6.72, "asymmetry": 0.42, "Vzz_axis": "along a", "isotope": "69Ga", "quadrupole_coupling_size_MHz": 27.8, "highest_NQR_line_MHz": 14.3}, "Ga2": {"Vzz_1e21_V_per_m2": -7.52, "asymmetry": 0.5, "Vzz_axis": "at 35° to its shortest bond (to Ni)", "isotope": "69Ga", "quadrupole_coupling_size_MHz": 31.1, "highest_NQR_line_MHz": 16.2}}}, "ground_state": {"method": "r²SCAN", "program": "our DFT code", "energy_above_hull_meV_per_atom": 25, "magnetic_order": "none"}, "notes_on_the_results": {"notes": ["By Löwdin's projections, Ga1's p orbital along the axis of Vzz holds 0.90 electrons, and the two across it 0.79 each on average; Ga2's p orbital along the axis of Vzz holds 0.90 electrons, and the two across it 0.78 each on average. These counts move charge from anions to cations, so they compare only between sites with like neighbours, and to about 0.03 electron. In our tests an imbalance of under 0.2 electron followed the gradient poorly.", "At Y and Ni, a coarser mesh of k-points may change the gradient by up to a quarter, or by 0.04 × 10²¹ V/m² where it is small.", "The remaining notes are on the crystal's structure and ground state.", "Another structure of this formula, one from OQMD in space group P6/mmm, lies 17 meV per atom below the crystal."]}, "run_times": {"this_property": ["Our DFT code, r²SCAN single point with electric field gradients, 2 runs (12 atoms): 17 s (480 k-points) and 24 s (1,024 k-points) on 16 vCPUs (Intel Xeon).", "Our DFT code, r²SCAN single point (12 atoms, 480 k-points): 22 s on 16 vCPUs (Intel Xeon).", "Together these used 17 vCPU-minutes."]}}